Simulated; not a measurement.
{"formula": "Ba3MgIrO6", "space_group": "R-3c", "property": "relaxed structure and formation energy", "method": {"name": "r²SCAN", "program": "Our DFT code, and our DFT code for spin–orbit coupling, in r²SCAN's locally collinear form", "known_error": "On oxides and halides in our tests, it missed measured formation enthalpies by 0.07 eV per atom and volumes by 1% on average. Its competing phases and elements may have used any of our builds. Put on one zero, their energies agreed within 0.13 meV per atom in nine of ten, but about one magnetic run in fifty ended in another state."}, "notes": ["A learned potential took the relaxation's first steps, and DFT finished it. No distortion of lower symmetry was looked for, except any that an order of spins or orbitals brings, so the crystal may be unstable against one.", "The values with spin–orbit coupling rest on a further run, with no atom moved and the spins started along c. All the others leave it out. In our tests on six compounds, our DFT code and VASP differed by 0.01 eV per atom on average in the coupling's effect on the formation energy.", "The hull is built from a list of measured and predicted phases of these elements, in the same method. Most of those were relaxed by a learned potential and then loosely by DFT, which in a few left the potential's cell as it was.", "In our tests the cohesive energies of 22 transition metals missed by 0.4 eV per atom on average, and a compound carries its elements' errors in proportion.", "The formation energy is relative to bcc Ba, hcp Mg, fcc Ir and O₂ molecules.", "Our list of phases has no other structure of this formula, so none was compared.", "Its two gaps alone don't show whether spin–orbit coupling has inverted the bands.", "The magnetic orders were compared without spin–orbit coupling, which is strong on Ir, and can change which is lowest.", "r²SCAN can choose the wrong magnetic order, or give one to a crystal that really has none."], "caution": "Some of these results are doubtful; see the notes after them.", "values": {"formation_energy_eV_per_atom": -2.426, "energy_above_hull_meV_per_atom": 0, "cohesive_energy_eV_per_atom": 5.33, "band_gap_eV": 0.2, "gap_is_direct": false, "least_direct_gap_eV": 0.25, "density_g_per_cm3": 7.11, "volume_Å3_per_atom": 15.38, "magnetic_order": "ferromagnetic", "kind_of_order_is_decided_in_this_method": true, "net_moment_μB_per_formula_unit": 1.0, "formation_energy_with_spin_orbit_eV_per_atom": -2.441, "band_gap_with_spin_orbit_eV": 0.38, "dimensions_of_bonding": 3, "is_polar": false, "nearest_neighbours_Å": {"Ir–O": 2.04, "Mg–O": 2.18, "Ba–O": 2.63}, "neighbours": {"Ba": "8 O (2 at 2.63, 4 at 2.81 and 2 at 2.86 Å)", "Mg": "6 O at 2.18 Å [MgO₆ trigonal prism]", "Ir": "6 O at 2.04 Å [IrO₆ octahedron, angles 83 to 97°]", "O": "1 Ir at 2.04 Å, 1 Mg at 2.18 Å and 4 Ba (1 at 2.63, 2 at 2.81 and 1 at 2.86 Å)"}, "shortest_distances_of_other_pairs_Å": {"Mg–Ir": 2.83, "Ba–Ir": 3.38, "Ba–Mg": 3.69, "Ba–Ba": 3.76}, "lowest_mixture_of_other_formulas": [{"formula": "Ba4IrO6", "space_group": "R-3c", "share_of_atoms": 0.625, "formation_energy_eV_per_atom": -2.383, "structure_is_from": "the Materials Project"}, {"formula": "Ba2MgIrO6", "space_group": "Fm-3m", "share_of_atoms": 0.227, "formation_energy_eV_per_atom": -2.313, "structure_is_from": "Alexandria"}, {"formula": "MgO", "space_group": "Fm-3m", "share_of_atoms": 0.136, "formation_energy_eV_per_atom": -2.973, "structure_is_from": "the Materials Project"}, {"formula": "Ir", "share_of_atoms": 0.011}], "energy_above_that_mixture_meV_per_atom": -6}, "structure": {"cell": {"a": 10.167, "c": 11.336}, "sites": [["Ba", "18e", 0.3632, 0, 0.25], ["Mg", "6a", 0, 0, 0.25], ["Ir", "6b", 0, 0, 0], ["O", "36f", 0.0172, 0.1615, 0.3845]], "relaxed_in": "r²SCAN", "before_relaxation": {"source": "a guess, made by putting other elements into another crystal's structure, and relaxing or resizing it with learned potentials", "space_group": "R-3c", "cell": {"a": 10.145, "c": 11.353}, "sites": [["Ba", "18e", 0.3622, 0, 0.25], ["Mg", "6a", 0, 0, 0.25], ["Ir", "6b", 0, 0, 0], ["O", "36f", 0.0171, 0.1613, 0.3844]]}}, "notes_on_the_results": {"notes": ["Through its 8 O, Ba shares faces with 4 Ba and 2 Ir, edges with 4 Ba and 3 Mg, and corners with 4 Ba, 2 Mg and 2 Ir. Through its 6 O, Mg shares faces with 2 Ir, edges with 9 Ba, and corners with 6 Ba. Through its 6 O, Ir shares faces with 6 Ba and 2 Mg, and corners with 6 Ba.", "The relaxed crystal is itself among the listed phases, one built by analogy with a form of Sr₃MgIrO₆.", "A distortion to a lower symmetry strains the crystal by up to 0.9% and shifts atoms by up to 0.05 Å, which is averaged out in the structure that is given. Before that averaging, Ir has 6 O (4 at 2.02 and 2 at 2.08 Å).", "The band gap is indirect, from the zone-boundary point k = (0.5, 0.5, 0) to a point near k = (0.28, 0, 0.53). Both edges of the gap belong to the minority spin. The least direct gap within one spin lies at the zone-boundary point k = (0.5, 0.5, 0). Here k is in the reciprocal axes of the conventional cell.", "Without a U, the gap in r²SCAN of a compound with moments on an open d shell can be several times too narrow.", "Spin–orbit coupling takes its largest spin moment from 0.47 to 0.16 μB.", "The two runs' gaps are 0.38 eV with the coupling and 0.21 eV without it. The gap with the coupling is given as it stands, so its difference from the ground state's own gap includes the change of PAW data. With the coupling, single spins ended up to 43° from their starting order and axis, so its changes include that.", "With spin–orbit coupling, Ir's spin density can point many ways within each atom, and r²SCAN has no unique form for that. The run with it takes the locally collinear form, which follows the spin's direction at each point. The gap and Ir's spin can depend strongly on that choice, and on the code. The projected form, which is our DFT code's default and takes only the spin along one axis, tends to give narrower gaps, and the multicollinear form wider ones. None is known to be the most accurate. We haven't tested this form's energies or densities of states against another code."]}, "run_times": {"relaxation_and_ground_state": ["The learned potential PET-MAD, first guess at the structure, which DFT may not use (22 atoms): 20 s on 4 vCPUs (AMD EPYC).", "Our DFT code, r²SCAN single point, 3 runs (22 atoms): from 6 s (54 k-points, light settings) to 19 s (54 k-points, spin-polarised, light settings) on 4 vCPUs (AMD EPYC), summing to 36 s.", "Our DFT code, r²SCAN single point, 20 runs (spin-polarised): from 10 s (22 atoms, 80 k-points, light settings) to 78 s (44 atoms, 72 k-points) on 16 vCPUs (AMD EPYC), summing to 8.8 min.", "Our DFT code, r²SCAN relaxation, 5 runs (spin-polarised): from 24 s (22 atoms, 128 k-points, 5 steps) to 3.5 min (44 atoms, 72 k-points, 9 steps) on 16 vCPUs (AMD EPYC), summing to 7.4 min.", "Our DFT code, r²SCAN single point with band energies, 2 runs (22 atoms, 120 k-points, spin-polarised): 18 s (bands at 16 k-points) and 49 s (bands at 131 k-points) on 16 vCPUs (AMD EPYC).", "Our DFT code, r²SCAN single point with band energies (22 atoms, 36 k-points, bands at 16 k-points, spin-polarised): 28 s on 16 vCPUs (Intel Xeon).", "Our DFT code, r²SCAN+SOC single point with band energies (22 atoms, 36 k-points, bands at 16 k-points, with a search for the band edges over many further k-points): 2.3 min on 16 vCPUs (Intel Xeon).", "Together these used 5.4 vCPU-hours."]}}